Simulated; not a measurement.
{"formula": "RbDy(SeO4)2", "space_group": "P-3", "property": "refractive index and optical absorption", "method": {"name": "r²SCAN by independent particles, moved to HSE06's gap, without excitons, local fields, phonons or spin–orbit coupling", "program": "our DFT code", "known_error": "We have no test with 4f electrons held in the core, and in our tests on 54 other crystals with direct gaps over 1.2 eV, it missed the refractive index measured below the gap by 3% on average."}, "notes": ["The 4f electrons of Dy are held in the core, so every transition from or to them is missing, and the real crystal can absorb light below these onsets.", "The onsets share the error of HSE06's gap. In our tests on 19 crystals other than halides to which it gave over 6 eV, HSE06 missed the measured gap, mostly an edge of absorption, by 0.65 eV on average, and was usually too narrow.", "The remaining notes are on the crystal's structure and ground state.", "Dy is calculated as trivalent, with its 4f electrons held in the core, so their moment and levels are left out. Its PAW file is pslibrary's, regenerated with an added f projector that was set by agreement with VASP.", "The gap in r²SCAN is usually too narrow, but the 4f levels that are left out, above all Pr's and Tb's, can really lie inside a wide gap, and make the real one narrower still."], "values": {"refractive_index_at_long_wavelengths": 1.62, "electronic_permittivity": 2.62, "refractive_index_at_589_nm": 1.64, "refractive_index_at_589_nm_by_polarisation": {"across c": 1.63, "along c": 1.65}, "birefringence_at_long_wavelengths": 0.025, "birefringence_at_589_nm": 0.026, "abbe_number": 55, "onset_of_direct_absorption_at_1_per_μm_eV": 6.71, "onset_above_band_gap_eV": 0.55, "onset_of_direct_absorption_at_10_per_μm_eV": 7.17, "direct_absorption_at_589_nm_per_μm": 0, "efficiency_of_an_ideal_solar_cell_0.5_μm_thick_by_direct_absorption_percent": 0.0}, "structure": {"cell": {"a": 5.408, "c": 8.444}, "sites": [["Rb", "1a", 0, 0, 0], ["Dy", "1b", 0, 0, 0.5], ["Se", "2d", "1/3", "2/3", 0.2668], ["O", "2d", "1/3", "2/3", 0.0758], ["O", "6g", 0.0793, 0.3574, 0.3359]], "relaxed_in": "r²SCAN", "starting_structure": "a calculated one from the Alexandria database"}, "ground_state": {"method": "r²SCAN", "program": "our DFT code", "energy_above_hull_meV_per_atom": 0, "magnetic_order_without_4f_moments": "none"}, "notes_on_the_results": {"notes": ["Every transition is moved up by 1.28 eV, which makes the least direct gap 6.16 eV, as in HSE06. That is also its band gap.", "The transition across r²SCAN's least direct gap, at Γ, is weak: its Kane energy 2|p|²/m is 0.03 eV, as a mean over polarisations (0.04 across c and 0.00 along c). That is summed over the 2 transitions within about 0.03 eV of the lowest. The first transition at that point whose mean Kane energy is 1 eV or more lies 0.99 eV higher.", "Direct absorption that is under 1 per μm, but can still matter in a thick piece, begins at the least direct gap of 6.16 eV.", "The polarisations' onsets lie close together: their spread, from where one reaches 1 per μm to where all do, is 0.01 eV.", "Up to 13 eV, the mean ε₂, smoothed by 0.1 eV, has peaks of 2.5 at 8.0 eV, 2.6 at 8.9 eV, 4.0 at 10.2 eV and 3.0 at 11.8 eV."]}, "run_times": {"this_property": ["Our DFT code, HSE06 single point with band energies (12 atoms, 24 k-points, bands at 1 k-point): 30 s on 16 vCPUs (Intel Xeon).", "Our DFT code, r²SCAN single point with independent-particle optics (12 atoms, 81 k-points, 98 bands, k·p interpolation between the k-points): 72 s on 4 vCPUs (Intel Xeon).", "Our DFT code, r²SCAN single point with independent-particle optics (12 atoms, 81 k-points, 1 k-point for the optics, 31 empty bands): 19 s on 4 vCPUs (Intel Xeon).", "Together these used 14 vCPU-minutes."]}}